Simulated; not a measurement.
{"formula": "Rb2CrF6", "space_group": "Fm-3m", "property": "refractive index and optical absorption", "method": {"name": "r²SCAN+U by independent particles, moved to HSE06's gap, without excitons, local fields, phonons or spin–orbit coupling", "program": "dft", "known_error": "We have no test on magnets, and in our tests on 54 other crystals with direct gaps over 1.2 eV, it missed the refractive index measured below the gap by 3% on average."}, "notes": ["The onsets share the error of HSE06's gap. In our tests on 44 magnetic insulators of 3d metals, HSE06 missed the measured gap, mostly an edge of absorption, by 0.7 eV on average, and was usually too wide.", "The remaining notes are on the crystal's structure and ground state.", "A real form can lie above another if it is made at high pressure or temperature. DFT can also misrank two forms, as r²SCAN puts rutile above anatase, and hcp Co above bcc.", "In our tests on five chlorides and bromides, the gap in r²SCAN with a U was up to 1.5 eV too narrow. We have tested no fluoride, whose gap may be several eV too narrow.", "r²SCAN+U can choose the wrong magnetic order, or give one to a crystal that really has none."], "caution": "Some of these results are doubtful; see the notes after them.", "structure": {"cell": {"a": 8.49}, "sites": [["Rb", "8c", 0.25, 0.25, 0.25], ["Cr", "4a", 0, 0, 0], ["F", "24e", 0.2153, 0, 0]], "relaxed_in": "r²SCAN+U (U = 1 eV on Cr)", "starting_structure": "a calculated one from the Materials Project"}, "values": {"refractive_index_at_long_wavelengths": 1.51, "electronic_permittivity": 2.27, "refractive_index_at_589_nm": 1.52, "abbe_number": 43, "onset_of_direct_absorption_at_1_per_μm_eV": 3.39, "onset_above_band_gap_eV": 0.04, "onset_of_direct_absorption_at_10_per_μm_eV": 5.42, "direct_absorption_at_589_nm_per_μm": 0, "efficiency_of_an_ideal_solar_cell_0.5_μm_thick_by_direct_absorption_percent": 0.5}, "ground_state": {"method": "r²SCAN+U", "program": "dft", "energy_above_hull_meV_per_atom": 8, "magnetic_order": "ferromagnetic", "kind_of_order_is_decided_in_this_method": false}, "notes_on_the_results": {"notes": ["Every transition is moved up by 2.10 eV, which makes the least direct gap 3.38 eV, as in HSE06. The band gap in HSE06 is 3.35 eV, and without phonons nothing is absorbed between the two.", "The transition across r²SCAN+U's least direct gap, at X, is forbidden or nearly so: its Kane energy 2|p|²/m is under 0.01 eV. No transition at that point up to 3.0 eV higher has a mean Kane energy of 1 eV.", "The polarisations' onsets lie close together: their spread, from where one reaches 1 per μm to where all do, is 0.02 eV.", "Up to 10 eV, the mean ε₂, smoothed, has peaks of 1.8 at 5.8 eV, 1.3 at 7.2 eV, 4.6 at 8.5 eV and 4.1 at 9.7 eV.", "The shift exceeds the gap that it corrects, so the strength of the absorption near the edge is uncertain. Where that absorption is strong, the index is uncertain too, even at long wavelengths. In a magnet one shift for all transitions is crude, and those within an ion's own shell, which colour many such crystals, are missing.", "The order of its spins splits polarisations that the given structure makes alike, so the spread of the onsets is unsure, and the birefringence may owe something to that order.", "The remaining notes are on the crystal's structure and ground state.", "The crystal lies 8 meV per atom above another structure of this formula, one from OQMD in space group P-3m1.", "The magnetic order is undecided, since the lowest states are too close to rank with confidence."]}, "run_times": {"this_property": ["HSE06 single point (9 atoms, 4×4×4 k-mesh, spin-polarised): 19 s on 16 vCPUs (AMD EPYC).", "r²SCAN+U single point with independent-particle optics, 2 runs (9 atoms, 6×6×6 k-mesh, spin-polarised): 29 s (1 k-point for the optics, 18 empty bands) and 6.2 min (37 empty bands) on 4 vCPUs (AMD EPYC).", "Together these used 32 vCPU-minutes."]}}